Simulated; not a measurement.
{"film": "amorphous ZrO₂", "gas": "H₂", "method": "Plane-wave PAW DFT in VASP 6.6.1, at Γ, in fixed periodic cells with one neutral molecule or atom of the gas. The learned potential PET-MAD-S 1.6, with D3, proposed the sites and paths, and chose the optimiser's steps. Any structure here was then relaxed on r²SCAN+rVV10's own forces, with a cutoff of 400 eV and VASP's standard PAW datasets for most non-metals. Those settings also gave the vibrations, and leave multiple bonds such as N₂'s about 1% too long. Energies are single points at those structures, with more accurate datasets and a cutoff of 600 eV, in r²SCAN+rVV10, rev-vdW-DF2, PBE0-D3(BJ) and r²SCAN. The last lacks long-range dispersion, and any of them may prefer another site or path than the first's. Spin is assumed to be absent. Energies have no zero-point or thermal term, unless they say so.", "cells": "The film is modelled by 6 periodic cells, with no surface, which were chosen from 12 for a low energy and a wide gap. First the learned potential PET-MAD-S 1.6 quenched them from the melt at a median of about 70 K/ps, with springs to keep hot anions from pairing. r²SCAN, in an earlier build of our DFT code, then aged each by keeping whichever of over 100 local disturbances lowered it, and r²SCAN+rVV10 relaxed it to zero stress. This case tried 5 of them, with their atoms relaxed again in VASP.", "check_against_measurements": "This case has no verdict of its own. r²SCAN+rVV10's medians, with zero-point energy, were compared with measurements by marks that were set beforehand. Plain, melt-quenched amorphous SiO₂ passes, against silica glass. For He, Ne, H₂, O₂, Ar and N₂ the barriers to diffusion are off by 0.11 eV (14%) on average, and the permeabilities, at 200 to 1,000 °C, by a factor of 5. With Kr too, the permeabilities' activation energies are off by 0.16 eV (19%). Ar's barriers are too high, and O₂'s and N₂'s too low. SiO₂ of ordinary density that was built by bond switching is too open: its permeabilities are about 30 times too high, and their activation energies just miss their mark of 25%. A looser set of four barriers to diffusion, whose real films may differ from these cells, is off by 44%, and misses its mark of 35%. He's in amorphous ZrSiO₄ is within 1%, and water's is too low by under 10% in SiO₂ and by about a quarter in porous SiCOH, but H₂'s in hydrogenated carbon is six times too high. Against membranes that probably have pores or defects, with no mark, the activation energies of He and H₂ in SiC:H are six to eight times too high, and in the most methylated SiCOH, He's is about 20% too high and CO₂'s a third of the measured one. So a deposited film may pass a gas far more easily than these cells do.", "known_errors": "These are of the barrier to permeation in r²SCAN+rVV10, with percentages of the values' mean size. A case's cells scatter by 0.42 eV (37%) on average, as a standard deviation, so a median of five is itself rough. In cells of 22 films, nearly all of light elements, eight k-points or single points in a second code (our DFT code) each moved it by under 0.01 eV (under 1%) on average. Relaxing at the final settings moved it by 0.02 eV (1%), mostly through one cell that fell by a fifth. In the learned potential, eight copies of the cell with one molecule lowered it by 0.04 eV (3%) on average, and by up to 0.12 eV, in the 20 that converged. A harder search from another seed gave the same value, to 0.03 eV, in 24 of 28 cells, a lower one in two, a higher one in one, and no path in one. ", "film_alone": {"atoms_in_a_cell": {"O": 72, "Zr": 36}, "density_g_per_cm3": 5.53, "median_gap_at_Γ_eV": {"r²SCAN+rVV10": 4.04, "rev-vdW-DF2": 3.6, "PBE0-D3(BJ)": 5.9, "r²SCAN": 4.06}}, "definitions": "A cell's path is the lowest that was found on which the gas can go on without end, in any one direction, through the periodic film. A window is a narrow place between two voids, and a top is a maximum of the energy along a path. The barrier to permeation is the highest top's energy minus the free gas's, and is negative where the whole path lies below that. The barrier to diffusion is that top's energy minus the cell's lowest site's, for a gas that has come to equilibrium among the sites. The gas has to stay whole, with no new covalent bond, though it may bind to a metal's ion, and H₂O, NH₃, HF and H₂ to any cation. Nothing here includes pinholes, cracks, grain boundaries, pores wider than a cell or transport after a reaction, any of which can carry far more in a real film. The potential searched the windows, dropping any hop in which the gas reacts, and it alone shows that a path joins up. DFT converged those of its tops that could be the highest, and their rivals, and then relaxed to both sides of the highest. A ring is a loop of the film's bonds at that top. The gas is followed in straight lines from the top to the minima on both sides, and may cross the smallest ring well before or after the top, which counts only if that ring is still whole. A larger ring is also named if one was found around the gas at the top. A top's lowest vibration is taken for the one along the path, and is left out. The gas's vibrations are harmonic, with the film held. One whose force constant is negative or under 0.05 eV/Å² is listed as soft, and is raised to that wherever it's used. The film's strain energy is that of its atoms as they stand, with the gas taken away, minus the relaxed film's. Two of the film's atoms count as bonded up to 0.33 Å beyond their covalent radii's sum, but not a metal to a metal, Si or Ge, nor two cations that only share an edge. A bond is listed as broken or made only if their distance also changes by more than 0.5 Å.", "cells_with_a_value": 5, "doubts": ["Some of these results are doubtful; see the notes after them."], "median_barrier_to_permeation_eV": {"r²SCAN+rVV10": 2.02, "rev-vdW-DF2": 2.02, "PBE0-D3(BJ)": 1.98, "r²SCAN": 2.15}, "methods_with_dispersion_agree_on_that": {"on_the_sign": true, "spread_eV": 0.04, "as_a_percent_of_r²SCAN+rVV10's": 2}, "median_barrier_to_diffusion_eV": {"r²SCAN+rVV10": 1.73, "rev-vdW-DF2": 1.71, "PBE0-D3(BJ)": 1.8, "r²SCAN": 1.71}, "r²SCAN+rVV10's_medians_with_the_gas's_zero-point_energy_eV": {"permeation": 2.2, "diffusion": 1.77}, "rough_permeability": {"about": "By transition-state theory at each cell's highest top alone: (kT/h) × (q_top/q_gas) × exp(−E/kT) × L²/(3V) ÷ RT. E is the barrier to permeation with no zero-point energy, L the path's repeat and V the cell's volume. q_top is the partition function of the gas's vibrations there, less the lowest, and q_gas the free ideal gas's in a unit volume, both from the bottoms of their wells. Every method takes r²SCAN+rVV10's vibrations. For a dilute gas, the flux through a film is this times the difference in pressure, divided by the thickness. It leaves out other paths and tops, tunnelling, the film's own motion and any change in the film on heating. It's therefore uncertain by a power of ten at best, and by many where the barrier is high, the film is cold or the cells differ.", "median_log10_of_mol_per_m_s_Pa": {"25 °C": {"r²SCAN+rVV10": -50.1, "rev-vdW-DF2": -50.1, "PBE0-D3(BJ)": -49.4, "r²SCAN": -52.2}, "200 °C": {"r²SCAN+rVV10": -36.7, "rev-vdW-DF2": -36.7, "PBE0-D3(BJ)": -36.2, "r²SCAN": -38.0}, "400 °C": {"r²SCAN+rVV10": -29.9, "rev-vdW-DF2": -29.9, "PBE0-D3(BJ)": -29.6, "r²SCAN": -30.8}}, "r²SCAN+rVV10's_in_each_cell": {"25 °C": [-50.9, -47.4, -50.1, -53.9, -43.2], "200 °C": [-37.2, -35.0, -36.7, -39.0, -32.4], "400 °C": [-30.2, -28.7, -29.9, -31.4, -26.9]}}, "by_cell": {"cell 1": {"search": "The potential tried 74 windows and relaxed 89 hops among 52 sites, in 50,208 force calls. The path repeats after 11.4 Å. DFT was run at 5 of its 14 tops, and at 6 of rival paths.", "highest_top": {"energy_above_the_free_gas_eV": {"r²SCAN+rVV10": 2.06, "rev-vdW-DF2": 2.09, "PBE0-D3(BJ)": 1.94, "r²SCAN": 2.17}, "r²SCAN+rVV10": {"it_is": "a converged saddle", "zero-point_energy_above_the_free_gas's_eV": 0.2, "gas's_wavenumbers_per_cm": [510, 860, 980, 1410, 3870], "gas's_bonds_Å": [0.764], "nearest_contacts_Å": "H···O 1.57, H···O 1.90, H···Zr 2.12, H···O 2.20, H···O 2.21, H···Zr 2.39", "gas's_Bader_charge": -0.05, "from_its_centre_to_the_untouched_film's_nearest_atom_Å": 1.66, "film's_largest_move_Å": "O 0.42", "film's_strain_energy_eV": 0.55, "film's_bonds_changed": "none", "gas's_atoms_from_its_centre_Å": "H -0.33 0.19 0.04; H 0.33 -0.19 -0.04", "film's_atoms_within_4_Å_of_that_centre": "O 1.14 -1.53 -0.03; Zr 0.15 -0.98 1.92; O -0.93 1.83 -0.71; O 0.93 0.96 1.75; O -1.20 -0.82 -1.70; Zr 0.32 0.83 -2.23; O -1.68 0.03 2.05; O 1.62 2.02 -0.86; Zr -2.35 1.32 0.65; Zr -0.51 -2.61 -0.95; O -1.22 -2.38 0.96; Zr 0.52 2.79 0.70; O 2.30 0.00 -2.33; O -1.42 2.77 1.69; O 1.19 -2.78 2.27; O -3.56 1.12 -1.09; Zr 2.65 -2.85 0.31; O 0.78 -0.52 3.88"}}, "barrier_to_diffusion_eV": {"r²SCAN+rVV10": 1.73, "rev-vdW-DF2": 1.71, "PBE0-D3(BJ)": 1.67, "r²SCAN": 1.71}, "the_step_across_that_top_in_r²SCAN+rVV10": {"gas's_move_Å": 5.3, "film's_largest_move_Å": 0.3, "smallest_ring_found_that_the_gas_passes_through": "Zr₄O₄", "top_above_the_minima_on_its_two_sides,_at_the_relaxations'_settings_eV": [1.51, 1.09]}}, "cell 2": {"search": "The potential tried 71 windows and relaxed 58 hops among 32 sites, in 32,228 force calls. The path repeats after 10.8 Å. DFT was run at 5 of its 8 tops, and at 0 of rival paths.", "highest_top": {"energy_above_the_free_gas_eV": {"r²SCAN+rVV10": 1.84, "rev-vdW-DF2": 1.8, "PBE0-D3(BJ)": 2.01, "r²SCAN": 2.0}, "r²SCAN+rVV10": {"it_is": "a converged saddle", "zero-point_energy_above_the_free_gas's_eV": 0.2, "gas's_wavenumbers_per_cm": [590, 890, 980, 1210, 3940], "gas's_bonds_Å": [0.766], "nearest_contacts_Å": "H···O 1.90, H···O 2.16, H···Zr 2.17, H···O 2.26, H···Zr 2.33, H···O 2.46", "gas's_Bader_charge": -0.04, "from_its_centre_to_the_untouched_film's_nearest_atom_Å": 0.64, "film's_largest_move_Å": "O 1.69", "film's_strain_energy_eV": 1.29, "film's_bonds_changed": {"broken": {"Zr–O": 2}, "made": {"Zr–O": 3}}, "gas's_atoms_from_its_centre_Å": "H -0.32 0.14 0.15; H 0.32 -0.14 -0.15", "film's_atoms_within_4_Å_of_that_centre": "Zr 1.33 0.99 1.40; O 2.12 -0.56 0.29; O -1.33 1.21 -1.43; Zr -0.07 -2.21 0.83; O -1.40 -1.93 -0.64; O 1.07 2.22 -0.23; O -1.97 -0.64 1.50; O 0.58 -0.89 2.41; Zr -2.72 -0.09 -0.49; Zr 0.43 1.85 -2.15; O -0.73 1.88 2.13; O 1.83 0.48 -2.92; O 1.21 -3.43 -0.08; Zr -1.22 -0.43 3.52; O 3.25 1.60 1.04; O -3.34 1.72 0.43; O -2.70 -0.88 -2.50"}}, "barrier_to_diffusion_eV": {"r²SCAN+rVV10": 1.6, "rev-vdW-DF2": 1.49, "PBE0-D3(BJ)": 1.8, "r²SCAN": 1.61}, "the_step_across_that_top_in_r²SCAN+rVV10": {"gas's_move_Å": 3.1, "film's_largest_move_Å": 1.5, "smallest_ring_found_that_the_gas_passes_through": "Zr₄O₄", "top_above_the_minima_on_its_two_sides,_at_the_relaxations'_settings_eV": [0.1, 1.42]}}, "cell 3": {"search": "The potential tried 71 windows and relaxed 36 hops among 35 sites, in 28,205 force calls. The path repeats after 10.9 Å. DFT was run at 1 of its 3 tops, and at 0 of rival paths.", "highest_top": {"energy_above_the_free_gas_eV": {"r²SCAN+rVV10": 2.02, "rev-vdW-DF2": 2.02, "PBE0-D3(BJ)": 1.98, "r²SCAN": 2.15}, "r²SCAN+rVV10": {"it_is": "a converged saddle", "zero-point_energy_above_the_free_gas's_eV": 0.18, "gas's_wavenumbers_per_cm": [670, 780, 950, 1030, 3910], "gas's_bonds_Å": [0.767], "nearest_contacts_Å": "H···O 1.92, H···O 2.19, H···O 2.24, H···Zr 2.25, H···O 2.25, H···Zr 2.33", "gas's_Bader_charge": -0.03, "from_its_centre_to_the_untouched_film's_nearest_atom_Å": 0.8, "film's_largest_move_Å": "O 2.02", "film's_strain_energy_eV": 1.45, "film's_bonds_changed": {"broken": {"Zr–O": 2}, "made": {"Zr–O": 1}}, "gas's_atoms_from_its_centre_Å": "H -0.37 -0.05 0.10; H 0.37 0.05 -0.10", "film's_atoms_within_4_Å_of_that_centre": "O 1.91 0.94 0.63; O 0.45 -0.73 2.09; O -1.20 -0.66 -1.84; Zr 0.17 1.20 1.99; Zr -1.31 1.30 -1.42; O 1.33 -1.97 -0.17; O -0.99 2.15 0.61; Zr -0.63 -2.32 -0.63; O 0.62 2.10 -1.59; O -3.07 0.65 -0.21; O -2.52 -2.21 0.21; O 2.71 -0.49 -1.97; Zr 1.27 -2.53 2.01; Zr 3.45 -0.48 0.07; Zr 2.29 2.62 -0.48; O 0.11 -2.51 -2.68; O -0.42 -3.47 1.22; O -1.00 0.99 3.59; O 3.07 -1.42 1.91; Zr 2.16 -2.54 -2.09"}}, "barrier_to_diffusion_eV": {"r²SCAN+rVV10": 1.97, "rev-vdW-DF2": 1.9, "PBE0-D3(BJ)": 1.99, "r²SCAN": 1.96}, "the_step_across_that_top_in_r²SCAN+rVV10": {"gas's_move_Å": 5.0, "film's_largest_move_Å": 3.2, "smallest_ring_found_that_the_gas_passes_through": "Zr₄O₄", "top_above_the_minima_on_its_two_sides,_at_the_relaxations'_settings_eV": [1.98, 0.84]}}, "cell 4": {"search": "The potential tried 73 windows and relaxed 87 hops among 40 sites, in 61,495 force calls. The path repeats after 15.4 Å. DFT was run at 3 of its 11 tops, and at 3 of rival paths.", "highest_top": {"energy_above_the_free_gas_eV": {"r²SCAN+rVV10": 2.26, "rev-vdW-DF2": 2.22, "PBE0-D3(BJ)": 2.23, "r²SCAN": 2.4}, "r²SCAN+rVV10": {"it_is": "a converged saddle", "zero-point_energy_above_the_free_gas's_eV": 0.19, "gas's_wavenumbers_per_cm": [590, 920, 1040, 1210, 3670], "gas's_bonds_Å": [0.781], "nearest_contacts_Å": "H···O 1.65, H···O 2.06, H···Zr 2.08, H···O 2.29, H···O 2.35, H···O 2.36", "gas's_Bader_charge": -0.04, "from_its_centre_to_the_untouched_film's_nearest_atom_Å": 1.32, "film's_largest_move_Å": "O 1.34", "film's_strain_energy_eV": 1.58, "film's_bonds_changed": {"broken": {"Zr–O": 1}, "made": {"Zr–O": 1}}, "gas's_atoms_from_its_centre_Å": "H -0.38 0.03 -0.10; H 0.38 -0.03 0.10", "film's_atoms_within_4_Å_of_that_centre": "O 1.62 -0.90 0.75; Zr -0.52 2.04 0.41; O -1.42 -1.74 0.11; O 0.52 1.81 -1.37; O -1.99 0.89 1.28; Zr 0.08 -2.09 1.58; O -2.10 0.89 -1.47; O -0.46 -1.31 -2.34; Zr -0.53 0.62 -2.72; O 0.84 1.90 2.01; Zr -3.17 -0.19 0.02; O 2.77 1.56 0.48; Zr 2.25 0.37 2.44; Zr 2.55 1.49 -1.65; O 0.87 -3.38 -1.11; O 1.05 -1.18 3.30; O 1.50 0.54 -3.30; O -1.65 3.26 -0.63; Zr -1.28 -3.19 -1.39; O -1.44 -1.77 2.95; O 1.74 -3.25 1.49; O 2.87 -1.80 -2.12"}}, "barrier_to_diffusion_eV": {"r²SCAN+rVV10": 2.18, "rev-vdW-DF2": 2.08, "PBE0-D3(BJ)": 2.21, "r²SCAN": 2.18}}, "cell 5": {"search": "The potential tried 73 windows and relaxed 50 hops among 37 sites, in 44,600 force calls. The path repeats after 11.2 Å. DFT was run at 3 of its 4 tops, and at 5 of rival paths.", "highest_top": {"energy_above_the_free_gas_eV": {"r²SCAN+rVV10": 1.64, "rev-vdW-DF2": 1.68, "PBE0-D3(BJ)": 1.58, "r²SCAN": 1.77}, "r²SCAN+rVV10": {"it_is": "a converged saddle", "zero-point_energy_above_the_free_gas's_eV": 0.16, "gas's_wavenumbers_per_cm": [680, 950, 1070, 1310, 2960], "gas's_bonds_Å": [0.829], "nearest_contacts_Å": "H···O 1.33, H···O 1.93, H···Zr 2.07, H···Zr 2.32, H···O 2.43, H···O 2.57", "gas's_Bader_charge": -0.02, "from_its_centre_to_the_untouched_film's_nearest_atom_Å": 1.55, "film's_largest_move_Å": "O 0.68", "film's_strain_energy_eV": 0.98, "film's_bonds_changed": "none", "gas's_atoms_from_its_centre_Å": "H 0.10 -0.24 -0.32; H -0.10 0.24 0.32", "film's_atoms_within_4_Å_of_that_centre": "O 0.20 -1.12 -1.31; Zr -0.91 2.07 -0.24; O -0.36 1.51 1.76; O 0.35 -2.03 1.30; Zr -0.25 -0.47 2.53; O 1.23 2.33 -0.36; O -2.34 0.78 -1.13; O -0.19 1.52 -2.36; Zr -1.53 -0.65 -2.40; O -2.12 -1.99 -0.58; Zr -0.22 -3.12 -0.54; O -2.10 -1.15 2.12; Zr 1.59 2.20 1.80; O 1.67 0.39 2.82; O 2.17 -2.55 -0.75; Zr 1.62 -1.66 -2.67; Zr 1.93 2.07 -2.36; O 2.47 0.13 -2.79; O 0.02 -0.90 -3.84; O 3.47 1.49 1.16; Zr 2.18 -3.01 1.39; O -0.70 -3.01 -2.54"}}, "barrier_to_diffusion_eV": {"r²SCAN+rVV10": 1.61, "rev-vdW-DF2": 1.58, "PBE0-D3(BJ)": 1.6, "r²SCAN": 1.6}, "the_step_across_that_top_in_r²SCAN+rVV10": {"gas's_move_Å": 3.4, "film's_largest_move_Å": 0.3, "smallest_ring_found_that_the_gas_passes_through": "Zr₄O₄", "top_above_the_minima_on_its_two_sides,_at_the_relaxations'_settings_eV": [1.47, 0.38]}}}, "notes_on_the_results": {"doubts": ["The gas broke up or bonded to the film in 62 of the learned potential's 1442 relaxations to a site, and in r²SCAN+rVV10's runs at 1 of 49 sites and tops. Those runs are left out. Many starts force it into tight places, so that share isn't a likelihood. Such a reaction could hold it more tightly, or carry it through in another form. A path also has to go round any hop in which it reacts, which can make the barrier far higher.", "In r²SCAN+rVV10 the gas reacts with the film on its way down from cell 4's highest top. That top is still counted, but the gas wouldn't stay whole on that path.", "The search in cell 4 stopped at its limit, so a lower path is more likely to have been missed there."]}, "run_times": ["r²SCAN+rVV10 relaxation and vibrations of the free gas, in VASP (2 atoms): 198 s on 16 vCPUs (AMD EPYC).", "single points in r²SCAN+rVV10, then rev-vdW-DF2, then r²SCAN, then PBE0-D3(BJ), in VASP, 16 runs (2 to 110 atoms): 162 to 5,860 s each on 16 vCPUs (AMD EPYC, Intel Xeon).", "r²SCAN+rVV10 relaxation of the film alone, in VASP, 10 runs (108 atoms): 256 to 1,564 s each on 16 vCPUs (AMD EPYC, Intel Xeon).", "the search for sites and paths with the learned potential PET-MAD-S 1.6, 5 runs (110 atoms): 4,029 to 10,885 s each on 16 vCPUs (AMD EPYC).", "r²SCAN+rVV10 relaxation of the gas at a site, in VASP, 18 runs (110 atoms): 195 to 527 s each on 16 vCPUs (AMD EPYC, Intel Xeon).", "r²SCAN+rVV10 search for the saddle at a top, in VASP, 31 runs (110 atoms): 514 to 4,888 s each on 16 vCPUs (AMD EPYC, Intel Xeon).", "r²SCAN+rVV10 relaxations from both sides of the highest top, in VASP, 5 runs (110 atoms): 1,702 to 3,397 s each on 16 vCPUs (AMD EPYC, Intel Xeon).", "single points in r²SCAN+rVV10, in VASP, 10 runs (108 atoms): 345 to 684 s each on 16 vCPUs (AMD EPYC, Intel Xeon).", "r²SCAN+rVV10 vibrations of the gas in the held film, in VASP, 10 runs (110 atoms): 838 to 1,282 s each on 16 vCPUs (AMD EPYC, Intel Xeon)."]}